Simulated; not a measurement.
{"formula": "CsLi2TlCl6", "space_group": "Cm", "property": "effective masses", "method": {"name": "r²SCAN+rVV10 without spin–orbit coupling or phonons, as the bare bands' conductivity masses, averaged over each edge's carriers at 300 K", "program": "The DFT code and BoltzTraP2 26.3.1", "known_error": "In our tests against HSE06 with spin–orbit coupling, r²SCAN's mean masses were 8% off for the electrons of 12 semiconductors and 13% off for the holes of nine, which were mostly too light."}, "notes": ["A carrier's mass is the harmonic mean over directions.", "The distance to the next band is the least at one k-point, among the states within 0.1 eV of the edge.", "Coordinates of k are in the reciprocal axes of the conventional cell.", "The remaining notes are on the crystal's structure and ground state.", "The gap of a halide in r²SCAN+rVV10 is typically 25 to 35% too narrow, by our tests."], "structure": {"cell": {"a": 11.951, "b": 7.282, "c": 8.733, "beta": 132.17}, "sites": [["Cs", "2a", 0, 0, 0], ["Li", "2a", 0.2795, 0, 0.6688], ["Li", "2a", 0.5136, 0, 0.2967], ["Tl", "2a", 0.8178, 0, 0.3422], ["Cl", "2a", 0.0876, 0, 0.6811], ["Cl", "2a", 0.5078, 0, 0.014], ["Cl", "4b", 0.2327, 0.2692, 0.4865], ["Cl", "4b", 0.3249, 0.2439, 0.154]], "relaxed_in": "r²SCAN+rVV10", "starting_structure": "a calculated one from the Alexandria database"}, "values": {"electron_mass_mₑ": 0.7, "electron_masses_by_direction_mₑ": {"at 18° from the normal to the ab plane": 0.51, "along b": 0.67, "at 18° from a": 1.2}, "electron_density_of_states_mass_mₑ": 0.7, "effective_density_of_conduction_states_at_300_K_per_cm3": 1.5e+19, "conduction_bottom_at": "Γ", "distance_to_the_next_conduction_band_eV": 3.77, "hole_mass_mₑ": 3.0, "hole_masses_by_direction_mₑ": {"at 5° from the normal to the ab plane": 2.3, "along b": 3.0, "at 5° from a": 4.3}, "hole_density_of_states_mass_mₑ": 3.5, "effective_density_of_valence_states_at_300_K_per_cm3": 1.6e+20, "valence_top_at": "zone-boundary point k = (1, 0, −0.5)", "distance_to_the_next_valence_band_eV": 0.06}, "ground_state": {"method": "r²SCAN+rVV10", "program": "dft", "energy_above_hull_meV_per_atom": 55, "magnetic_order": "none"}, "run_times": {"this_property": ["r²SCAN+rVV10 single point with band energies, 5 runs (10 atoms, 32 k-points): from 13 s (bands at 60 k-points) to 21 s (bands at 320 k-points) on 16 vCPUs (Intel Xeon), summing to 85 s.", "BoltzTraP2, band interpolation and Boltzmann transport (10 atoms, 9 bands, 577 irreducible k-points): 7 s on 4 vCPUs (Intel Xeon).", "Together these used 23 vCPU-minutes."]}}